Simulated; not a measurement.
{"formula": "C3H11AlOSi", "space_group": "C2/c", "property": "spin–orbit splittings at the band edges", "method": {"name": "r²SCAN with spin–orbit coupling", "program": "dft", "known_error": "In our tests on 11 semiconductors with no atom heavier than tellurium, r²SCAN's split-off energies were typically 5% under the measured ones (in Carrier and Wei, arXiv:cond-mat/0403409), while its gaps are usually too narrow, and its spin splittings have had only one test against measurement (Sakano et al., arXiv:1205.3005)."}, "notes": ["The bands, and so the gap, were made self-consistent with spin–orbit coupling, with no atom moved.", "The crystal has an inversion, which with time reversal keeps every level twofold, so no band's spins are split.", "Coordinates of k are in the reciprocal axes of the conventional cell.", "The remaining notes are on the crystal's structure and ground state.", "The gap in r²SCAN+rVV10 is typically 20 to 30% too narrow, by our tests."], "structure": {"cell": {"a": 19.071, "b": 7.558, "c": 9.619, "beta": 99.14}, "sites": [["Al", "8f", 0.0052, 0.1253, 0.1105], ["H", "8f", 0.0331, 0.3202, 0.0927], ["H", "8f", 0.0587, 0.1064, 0.291], ["H", "8f", 0.0707, 0.3642, 0.7894], ["H", "8f", 0.1038, 0.1744, 0.8856], ["H", "8f", 0.1127, 0.4463, 0.5078], ["H", "8f", 0.1621, 0.3438, 0.8519], ["H", "8f", 0.155, 0.2901, 0.4124], ["H", "8f", 0.1842, 0.1157, 0.2344], ["H", "8f", 0.2035, 0.3969, 0.5605], ["H", "8f", 0.207, 0.0682, 0.0674], ["H", "8f", 0.249, 0.0472, 0.7174], ["Si", "8f", 0.1288, 0.1655, 0.639], ["C", "8f", 0.1147, 0.2699, 0.8068], ["C", "8f", 0.1519, 0.3397, 0.5178], ["C", "8f", 0.1985, -0.0094, 0.6672], ["O", "8f", 0.0529, 0.0689, 0.5619]], "relaxed_in": "r²SCAN+rVV10", "starting_structure": "a measured one from the Crystallography Open Database"}, "values": {"r²SCAN_gap_without_the_coupling_eV": 5.83, "r²SCAN_gap_with_the_coupling_eV": 5.83, "valence_top_at": "near k = (0.25, 0, 0.12)", "conduction_bottom_at": "Γ", "valence_spin_splitting_meV": 0, "valence_spin_splitting_coefficient_α_eV_Å": 0, "conduction_spin_splitting_meV": 0, "conduction_spin_splitting_coefficient_α_eV_Å": 0}, "ground_state": {"method": "r²SCAN+rVV10", "program": "dft", "energy_above_hull_meV_per_atom": 81, "magnetic_order": "none"}, "notes_on_the_results": {"notes": ["Without the coupling, neither edge is a threefold level that lies clear of the other bands, so no split-off energy is given.", "The remaining notes are on the crystal's structure and ground state.", "Its volume ends 7% smaller than in the measured structure from which it began. The calculation leaves out thermal and zero-point expansion."]}, "run_times": {"this_property": ["r²SCAN single point, 2 runs (68 atoms): 8 s (15 k-points) and 16 s (64 k-points) on 16 vCPUs (AMD EPYC).", "r²SCAN single point with band energies, 2 runs (68 atoms, 15 k-points): 11 s (bands at 15 k-points) and 22 s (bands at 52 k-points) on 16 vCPUs (AMD EPYC).", "r²SCAN+SOC single point with band energies (68 atoms, 15 k-points, with a search for the band edges over many further k-points): 30 s on 16 vCPUs (AMD EPYC).", "Together these used 23 vCPU-minutes."]}}